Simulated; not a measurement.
{"formula": "La3Ni4Ga2", "space_group": "C2/m", "property": "Bader charges", "method": {"name": "r²SCAN, with Bader's analysis of the density", "program": "our DFT code", "known_error": "In our tests on over 100 crystals, our DFT code's and VASP's mean charges of an element differed by 0.01 e in the median, and by about 0.3 e at most, in perchlorates, where our DFT code's match a calculation with all the electrons."}, "notes": ["Sites are numbered by element in the order of the structure's list, and are given only where an element's atoms differ by 0.05 e or more.", "A Bader charge is not an oxidation state: in a salt it's usually smaller, and in an alloy it also counts how the atoms share the space.", "Our own script averages the atoms' charges, and gives any maximum of the density on a bond between two like atoms of a non-metal or metalloid to those atoms.", "Electrons between the atoms, as in an electride, count as an atom's unless the density has a maximum there."], "values": {"mean_charges_e": {"La": 1.25, "Ni": -0.74, "Ga": -0.39}, "charges_of_unlike_sites_e": {"La1": 1.36, "La2": 1.19, "Ni1": -0.85, "Ni2": -0.64}, "mean_basin_volumes_Å3": {"La": 23.1, "Ni": 17.1, "Ga": 19.1}}, "structure": {"cell": {"a": 10.28, "b": 4.215, "c": 8.213, "beta": 98.59}, "sites": [["La", "2a", 0, 0, 0], ["La", "4i", 0.3769, 0, 0.6195], ["Ni", "4i", 0.0852, 0, 0.6408], ["Ni", "4i", 0.2566, 0, 0.9124], ["Ga", "4i", 0.3236, 0, 0.2106]], "relaxed_in": "r²SCAN", "starting_structure": "a calculated one from the Materials Project"}, "ground_state": {"method": "r²SCAN", "program": "our DFT code", "energy_above_hull_meV_per_atom": 18, "magnetic_order": "none"}, "run_times": {"this_property": ["Our DFT code, r²SCAN single point with Bader charges (9 atoms, 480 k-points): 23 s on 16 vCPUs (Intel Xeon)."]}}